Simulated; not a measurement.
{"formula": "CsPdNpTe3", "space_group": "P2_1/m", "property": "band gap", "method": {"name": "HSE06, without phonons or spin–orbit coupling", "program": "dft", "known_error": "In our tests HSE06 left no gap in two magnets that are measured to have one of about 1 eV or more."}, "notes": ["The calculation keeps the crystal's symmetry, so it could miss a gap that needs orbitals or charges to order, or atoms to pair.", "The remaining notes are on the crystal's structure and ground state.", "A partly filled 5f shell has several states in r²SCAN, and a calculation can end in one that is up to 0.1 eV per atom above the lowest, with another gap and another ranking of the magnetic orders. In our tests, r²SCAN's volumes for metals with moments on uranium, plutonium or americium ran from 6% too small to 15% too large.", "The ground state's moments on neptunium are the spins alone, without the orbital moments that spin–orbit coupling brings. The real moments on neptunium, and their order, may be quite different, and in many such metals they vanish.", "DFT can miss strong correlation in the 5f bands of neptunium, so the real states at the Fermi level may be quite different.", "r²SCAN+rVV10 can give a metal moments that are too large, or that the real one lacks, and can choose the wrong order."], "caution": "The crystal's structure or ground state is in some doubt; see the notes after the results.", "values": {"band_gap_eV": 0.0}, "structure": {"cell": {"a": 10.166, "b": 4.402, "c": 10.667, "beta": 114.11}, "sites": [["Cs", "2e", 0.2219, 0.25, 0.2554], ["Pd", "2e", 0.0883, 0.25, 0.5988], ["Np", "2e", 0.6884, 0.25, 0.1483], ["Te", "2e", 0.1112, 0.25, 0.8672], ["Te", "2e", 0.5212, 0.25, 0.8327], ["Te", "2e", 0.8053, 0.25, 0.4632]], "relaxed_in": "r²SCAN+rVV10", "starting_structure": "a calculated one from the Alexandria database"}, "ground_state": {"method": "r²SCAN+rVV10", "program": "dft", "energy_above_hull_meV_per_atom": 80, "band_gap_eV": 0.0, "band_gap_with_spin_orbit_eV": 0.0, "magnetic_order": "antiferromagnetic"}, "notes_on_the_results": {"notes": ["The remaining notes are on the crystal's structure and ground state.", "Against the structure on which the magnetic orders were first compared, the lowest one's relaxation strains the crystal by up to 1.3% and shifts atoms by up to 0.06 Å."]}, "run_times": {"this_property": ["HSE06 single point with band energies, with its SCF unconverged, 3 runs (24 atoms, 15 k-points, bands at 13 k-points, spin-polarised): 4.9 to 7.2 min each on 32 vCPUs (Intel Xeon), summing to 19 min.", "PBEsol+U single point, 3 runs (24 atoms, 6 k-points, spin-polarised): 70 s to 3.0 min each on 4 vCPUs (Intel Xeon), summing to 5.6 min.", "PBEsol+U search for the lowest filling of the orbitals (24 atoms, 6 k-points, spin-polarised, light settings): 13 min on 4 vCPUs (Intel Xeon).", "HSE06 single point with band energies, 3 runs (24 atoms, 15 k-points, bands at 13 k-points, spin-polarised): 2.2 to 2.8 h each on 32 vCPUs (Intel Xeon), summing to 7.4 h.", "Together these used 247 vCPU-hours."]}}